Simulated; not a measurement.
{"formula": "PtSn2", "space_group": "Fm-3m", "property": "core-level binding energy in X-ray photoemission", "of": {"line": "Sn 3d5/2"}, "method": {"name": "HSE06 without the valence electrons' spin–orbit coupling, with a core electron lifted to the Fermi level on one atom in a supercell of 24 atoms, and the valence electrons relaxed (ΔSCF)", "program": "dft", "known_error": "In our tests without moments, this calculation in HSE06 put 15 measured lines of elements past Ti too low by 0.4 to 2.8 eV, so only differences between one element's crystals should be set against measurements."}, "notes": ["The energies are the calculation's own, with no measured line to set their scale. In the supercell, the DFT code's search for a lower state of the electrons was off. Satellites, vibrations and surfaces are left out."], "structure": {"cell": {"a": 6.48}, "sites": [["Pt", "4a", 0, 0, 0], ["Sn", "8c", 0.25, 0.25, 0.25]], "relaxed_in": "r²SCAN", "starting_structure": "a measured one from the Crystallography Open Database"}, "values": {"binding_energy_from_the_fermi_level_eV": 482.68, "counted_from": "the Fermi level"}, "ground_state": {"method": "r²SCAN", "program": "dft", "energy_above_hull_meV_per_atom": 0, "magnetic_order": "none"}, "notes_on_the_results": {"notes": ["The same calculation in plain r²SCAN gives 485.13 eV. Part of that difference is the core's own, and alike in all of the element's crystals.", "The energies include −0.19 eV, by which a finer search of the k-points moves their zero in the ground state's own functional."]}, "run_times": {"this_property": ["HSE06 single point (3 atoms, 8×8×8 k-mesh): 13 s on 16 vCPUs (AMD EPYC).", "HSE06 ΔSCF core-level binding energy from a ground state and a spin-polarised core-hole run (24 atoms, 4×4×4 k-mesh): 7.0 min on 16 vCPUs (AMD EPYC).", "r²SCAN single point (3 atoms, 8×8×8 k-mesh): 3 s on 4 vCPUs (AMD EPYC).", "r²SCAN ΔSCF core-level binding energy from a ground state and a spin-polarised core-hole run (24 atoms, 4×4×4 k-mesh): 23 s on 16 vCPUs (AMD EPYC).", "Together these used 2.0 vCPU-hours."]}}